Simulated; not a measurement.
{"formula": "Sc2W3Si4", "space_group": "Pnma", "property": "vacancy", "of": {"defect": "Sc vacancy", "charge": 0}, "method": {"name": "r²SCAN supercell, relaxed in a fixed cell", "program": "dft", "known_error": "In 25 pure metals the vacancy's energy was 0.3 eV from the measured one on average and up to 1.1 eV off; no alloy or metallic compound was checked, and of magnetic compounds only two oxides, whose O vacancies were 0.3 and 0.9 eV too high."}, "notes": ["It is in a supercell of 72 atoms that repeats every 9.4 Å.", "In the compound the chemical potential of Sc is at most its element's, and wherever it is lower, the vacancy costs less by as much.", "The values leave out spin–orbit coupling."], "structure": {"cell": {"a": 6.534, "b": 12.61, "c": 6.766}, "sites": [["Sc", "8d", 0.004, 0.0921, 0.1696], ["W", "4c", 0.1636, 0.25, 0.4965], ["W", "8d", 0.17, 0.6239, 0.3346], ["Si", "4c", 0.033, 0.25, 0.8793], ["Si", "4c", 0.2982, 0.25, 0.1411], ["Si", "8d", 0.1657, 0.0443, 0.5376]], "relaxed_in": "r²SCAN", "starting_structure": "a calculated one from the Materials Project"}, "values": {"formation_energy_with_its_atom_put_in_its_element_eV": 3.06, "the_same_with_no_atom_moved_eV": 3.62, "element_as": "hcp Sc (space group P6_3/mmc, ferromagnetic in r²SCAN, unlike the real metal; the moments lower that metal by about 40 meV per Sc atom)", "change_of_net_moment_muB": 0.0}, "ground_state": {"method": "r²SCAN", "program": "dft", "energy_above_hull_meV_per_atom": 0, "magnetic_order": "none"}, "notes_on_the_results": {"notes": ["Relaxing moves the nearest atoms: 7 Si by 0.03 to 0.20 Å inwards; 4 W by 0.05 Å outwards on average.", "A learned potential (PET-OMat) gave DFT its first guess, and found no other low minimum by pushing the atoms around this vacancy."]}, "run_times": {"this_property": ["The learned potential PET-OMat, relaxations of a supercell with a vacancy (71 atoms, 1 defect position): 24 s on 16 vCPUs (Intel Xeon).", "r²SCAN relaxation in a fixed cell, 2 runs (16 k-points): 55 s (71 atoms, 4 steps) and 77 s (72 atoms, 5 steps) on 16 vCPUs (AMD EPYC).", "r²SCAN single point, 2 runs: 27 s (36 atoms, 32 k-points) and 6.1 min (71 atoms, 16 k-points, spin-polarised) on 4 vCPUs (Intel Xeon).", "r²SCAN single point (71 atoms, 16 k-points, spin-polarised): 5 s on one H100 GPU.", "r²SCAN single point, 3 runs: from 34 s (36 atoms, 288 k-points) to 5.3 min (71 atoms, 144 k-points) on 16 vCPUs (AMD EPYC), summing to 6.6 min.", "Together these used 2.9 vCPU-hours and 5 s of an H100.", "Its runs, timed or not, include those on the perfect crystal, but not any shared ones behind its element's energy."]}}